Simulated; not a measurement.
{"formula": "SrCu2GeS4", "space_group": "P3_221", "property": "Bader charges", "method": {"name": "r²SCAN, with Bader's analysis of the density", "program": "our DFT code", "known_error": "In our tests on over 100 crystals, our DFT code's and VASP's mean charges of an element differed by 0.01 e in the median, and by about 0.3 e at most, in perchlorates, where our DFT code's match a calculation with all the electrons."}, "notes": ["A Bader charge is not an oxidation state: in a salt it's usually smaller, and in an alloy it also counts how the atoms share the space.", "Our own script averages the atoms' charges, and gives any maximum of the density on a bond between two like atoms of a non-metal or metalloid to those atoms.", "The remaining notes are on the crystal's structure and ground state.", "r²SCAN puts Cu's and Ag's filled d levels too high, so such a compound's gap is typically 0.6 to 1.1 eV too narrow, and can close."], "values": {"mean_charges_e": {"Sr": 1.58, "Cu": 0.5, "Ge": 1.38, "S": -0.99}, "mean_basin_volumes_Å3": {"Sr": 19.1, "Cu": 14.6, "Ge": 13.1, "S": 26.0}}, "structure": {"cell": {"a": 6.138, "c": 15.208}, "sites": [["Sr", "3a", 0.4454, 0, "2/3"], ["Cu", "6c", 0.0752, 0.4237, 0.5782], ["Ge", "3b", 0.2854, 0, "1/6"], ["S", "6c", 0.0371, 0.5277, 0.948], ["S", "6c", 0.1022, 0.7674, 0.5022]], "relaxed_in": "r²SCAN", "starting_structure": "a measured one from the Crystallography Open Database"}, "ground_state": {"method": "r²SCAN", "program": "our DFT code", "energy_above_hull_meV_per_atom": 0, "magnetic_order": "none"}, "notes_on_the_results": {"notes": ["The remaining notes are on the crystal's structure and ground state.", "The crystal's relaxation began in space group P3_2 with 24 atoms in the primitive cell, and ended within 0.03 Å of the higher symmetry of space group P3_221.", "An estimate puts this formula's other structure higher. It rests on a stored DFT result in ABINIT's r²SCAN, shifted by a fit to the scale of our DFT code's r²SCAN. Only the shift depends on a structure that a learned potential relaxed."]}, "run_times": {"this_property": ["Our DFT code, r²SCAN single point with Bader charges (24 atoms, 72 k-points): 19 s on 16 vCPUs (AMD EPYC)."]}}